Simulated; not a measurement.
{"formula": "Ca2Ga2O5", "space_group": "Ima2", "property": "barrier to an ion's migration", "of": {"ion": "Ca", "charge": 2, "mechanism": "vacancy", "path": "the easiest that leads in all three directions"}, "method": {"name": "r²SCAN in a supercell, on paths from nudged elastic bands in the learned potential PET-MAD", "program": "The DFT code, with UPET 0.3.1 and ASE 3.30 for the paths", "known_error": "For doubly charged ions in crystals without moments we have compared only four barriers with measurements, which plain r²SCAN missed by 0.1 to 0.3 eV, three of them too low."}, "notes": ["The barrier is the least energy, above the lowest form of one isolated vacancy, at which the hops that were found join into one network in three directions. The energy to make the vacancy, its binding to other defects, and zero-point motion are left out.", "The supercell has 72 atoms and repeats every 7.7 Å, with the crystal's lattice held. The vacancy is made by removing Ca²⁺, against a uniform background charge, so no polaron goes with it.", "The potential's own figures and the size corrections come from structures that the learned potential PET-MAD relaxed and DFT didn't. The potential was trained on r²SCAN, and has no notion of charge.", "Each energy has its own size correction, for the strain between the defect and its periodic copies, which the potential finds in a cell of 288 atoms. By a sum over point charges, the charge's interaction with its copies makes the barrier too low by about 0.4 eV divided by the static permittivity, which wasn't calculated.", "The search follows a limited number of forms and hops, and can miss a lower path.", "Fixed settings of the search for hops, unless a run says otherwise: BFGS relaxes the defect's forms to 0.015 eV/Å or for 150 steps, whichever comes first. Each hop is first relaxed halfway along, in up to 5 of the roomiest ways past the atoms in between. Only hops that may bear on a barrier, and a few more, get a band, by one of those ways. Another way gets one only if its middle lies below that band's top, so a lower way can be missed. A band starts with 5 to 9 images between its ends, and has springs of 1 eV/Å² and the improved tangent. FIRE moves it to 0.3 eV/Å or for 25 steps, and then, with its top image climbing and looser limits for the others, to 0.04 eV/Å or for 80 steps. A band that passes a resting place is split there. A top image that hasn't settled is then moved on its own, by BFGS. A hop is given up if its ends relax to other places, if over 0.12 eV/Å is left on its top image, or if an atom jumps over 2.2 Å between images. In a larger cell BFGS relaxes each form and saddle to 0.01 eV/Å or for 110 steps, with a saddle kept from moving along its band. Any band still running 120 minutes into the search is stopped, and so is any relaxation at 180 minutes.", "Fixed settings of DFT's correction of a hop: it takes up to 10 quasi-Newton steps, which start from the potential's force constants and move no atom over 0.2 Å. They end once the next is predicted to change the energy by under 0.02 eV, or 0.06 after the last that is allowed, and that change is added. A saddle whose first forces reach 0.15 eV/Å (rms) is also tested by a step off it, if any step is left.", "The remaining notes are on the crystal's structure and ground state.", "The gap in r²SCAN is typically 20 to 30% too narrow, by our tests."], "structure": {"cell": {"a": 14.58, "b": 5.571, "c": 5.352}, "sites": [["Ca", "8c", 0.1071, 0.0276, 0], ["Ga", "4a", 0, 0, 0.4883], ["Ga", "4b", 0.25, 0.5707, 0.0353], ["O", "4b", 0.25, 0.6237, 0.3853], ["O", "8c", 0.0142, 0.7457, 0.24], ["O", "8c", 0.1411, 0.0701, 0.4578]], "relaxed_in": "r²SCAN", "starting_structure": "a calculated one from the Materials Project"}, "values": {"barrier_in_all_three_directions_eV": 1.84, "hops_calculated_in_DFT": [{"between": "two Ca sites", "length_Å": 4.17, "direction": "along a", "saddle_above_the_lowest_form_eV": 1.62}, {"between": "two Ca sites", "length_Å": 3.65, "direction": "in the bc plane", "saddle_above_the_lowest_form_eV": 1.77}, {"between": "two Ca sites", "length_Å": 3.14, "direction": "in the ab plane", "saddle_above_the_lowest_form_eV": 1.84}], "neighbours_of_the_moving_ion": {"at_the_limiting_saddle": "4 O at 2.15 Å and 4 Ga at 2.74 to 2.83 Å", "nearest_other_atom_there": "O at 3.15 Å", "nearest_O_there_had_they_not_moved": "1.92 to 1.97 Å", "nearest_O_when_it_is_on_its_lattice_site": "7 at 2.31 to 2.56 Å"}, "size_correction_in_the_barrier_eV": -0.21, "by_the_learned_potential_alone": {"barrier_in_all_three_directions_eV": 2.02, "energies_along_the_limiting_hop_without_size_correction_eV": [0.0, 0.44, 1.56, 2.22, 1.56, 0.43, 0.0], "limiting_hop_bows_by_Å": 0.0}}, "ground_state": {"method": "r²SCAN", "program": "dft", "energy_above_hull_meV_per_atom": 9, "magnetic_order": "none"}, "notes_on_the_results": {"notes": ["On the potential's vacancy and saddle, r²SCAN found forces of 0.32 eV/Å (rms). Relaxing them in r²SCAN moved atoms by up to 0.08 Å. That took 2 steps for the vacancy and 2 steps for the saddle.", "Of 6 candidate hops, the potential has a finished band for each. With no correction for the cell's size, it has the limiting hop's top at 2.22 eV. The lowest hop that this calculation left to the potential is one of 4.09 Å along ⟨011⟩, with its top at 2.62 eV.", "The easiest path, which crosses the crystal along c, takes 1.77 eV, by a calculation that rests partly on structures which only the potential relaxed.", "In the supercell the potential has 1.75 eV for the saddle that limits its own easiest path, and on the same structures, with no atom moved, a second potential, PET-OMat, has 1.75 eV."]}, "run_times": {"this_property": ["The learned potential PET-MAD, relaxations and nudged elastic bands for a vacancy's hops, then single points of the smaller cell in PET-OMat (71 atoms, at least 6 paths, minima and saddles relaxed again with 287 atoms): 32 min on 16 vCPUs (AMD EPYC).", "The learned potential PET-MAD, finite-difference Hessian to precondition DFT's steps, 4 runs (71 atoms): 50 to 84 s each on 4 vCPUs, summing to 4.6 min.", "r²SCAN single point, 14 runs (71 atoms, 1 k-point, charged cell): 15 to 24 s each on 4 vCPUs (AMD EPYC), summing to 4.6 min.", "Together these used 9.0 vCPU-hours."]}}